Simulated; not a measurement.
{"formula": "WO3", "space_group": "P-1", "property": "a calculation that gave no result", "of": {"calculation": "the vibrations' shifts with pressure"}, "method": {"name": "the vibrations' shifts with pressure, for the crystal as relaxed in r²SCAN", "program": "dft"}, "notes": ["The remaining notes are on the crystal's structure and ground state.", "The gap in r²SCAN is typically 20 to 30% too narrow, by our tests."], "caution": "Some of these results are doubtful; see the notes after them.", "structure": {"cell": {"a": 7.361, "b": 7.525, "c": 7.734, "alpha": 89.02, "beta": 89.31, "gamma": 89.33}, "sites": [["W", "2i", 0.2429, 0.022, 0.284], ["W", "2i", 0.2488, 0.5244, 0.2167], ["W", "2i", 0.2514, 0.5292, 0.7192], ["W", "2i", 0.257, 0.0267, 0.7815], ["O", "2i", -0.0001, 0.9667, 0.2828], ["O", "2i", 0.0019, 0.4663, 0.7805], ["O", "2i", 0.2178, 0.5351, 0.4947], ["O", "2i", 0.2154, 0.0342, 1.0052], ["O", "2i", 0.2169, 0.2586, 0.276], ["O", "2i", 0.214, 0.7588, 0.7693], ["O", "2i", 0.2855, 0.7589, 0.2246], ["O", "2i", 0.2835, 0.2585, 0.731], ["O", "2i", 0.2823, 0.488, 0.9947], ["O", "2i", 0.2843, 0.9871, 0.5054], ["O", "2i", 0.4979, 0.4655, 0.282], ["O", "2i", 0.4996, 0.0331, 0.2153]], "relaxed_in": "r²SCAN", "starting_structure": "a measured one from the Crystallography Open Database"}, "ground_state": {"method": "r²SCAN", "program": "dft", "energy_above_hull_meV_per_atom": 0, "magnetic_order": "none"}, "notes_on_the_results": {"notes": ["No shifts with pressure are given, since the cell's shape doesn't follow smoothly."]}, "run_times": {"this_calculation": ["r²SCAN relaxation in a fixed cell, 11 runs (32 atoms, 96 k-points): from 36 s (5 steps) to 76 s (6 steps) on 16 vCPUs (AMD EPYC), summing to 10 min."]}}